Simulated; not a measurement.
{"formula": "LaRhSe3", "space_group": "Pnma", "property": "elastic stiffness", "method": {"name": "r²SCAN, from the stresses under strains of about 1% with the atoms relaxed, at 0 K", "program": "dft", "known_error": "In our tests of r²SCAN on semiconductors and insulators without moments, the bulk modulus was typically 6% from the measured one (167 crystals), and the shear modulus 4%, mostly too high (57). The strained cells have tetrahedra with Blöchl's correction."}, "notes": ["The constants are the independent ones, in Voigt's notation, with x along a and y in the plane of a and b.", "The first three moduli are a polycrystal's, as Hill's means of Reuss's and Voigt's bounds, and they give the sound speeds and the Debye temperature. The hydrostatic bulk modulus is a single crystal's, in the limit of zero pressure. The minimum conductivity is Cahill's estimate of what vibrations alone would carry in the same solid fully disordered, at high temperature, and isn't the crystal's.", "An elastically stable crystal can still have unstable vibrations."], "caution": "The crystal's structure or ground state is in some doubt; see the notes after the results.", "structure": {"cell": {"a": 8.174, "b": 3.999, "c": 13.646}, "sites": [["La", "4c", 0.1051, 0.25, 0.1707], ["Rh", "4c", 0.329, 0.25, 0.951], ["Se", "4c", -0.0003, 0.25, 0.3994], ["Se", "4c", 0.1804, 0.25, 0.7884], ["Se", "4c", 0.3444, 0.25, 0.501]], "relaxed_in": "r²SCAN", "starting_structure": "a calculated one from the Open Quantum Materials Database"}, "values": {"bulk_modulus_GPa": 85.0, "shear_modulus_GPa": 39.8, "young_modulus_GPa": 103, "poisson_ratio": 0.3, "elastically_stable": true, "elastic_constants_GPa": {"C11": 111, "C12": 57.7, "C13": 71.2, "C22": 178, "C23": 54.5, "C33": 117, "C44": 43.2, "C55": 36.9, "C66": 57.1}, "density_g_per_cm3": 7.13, "hydrostatic_bulk_modulus_GPa": 84.2, "bulk_modulus_bounds_GPa": [84.2, 85.9], "shear_modulus_bounds_GPa": [37.4, 42.3], "universal_anisotropy_index": 0.68, "bulk_over_shear_modulus": 2.13, "young_moduli_along_x_y_z_GPa": [63.9, 143, 69.6], "linear_compressibilities_along_x_y_z_per_TPa": [4.8, 2.74, 4.34], "longitudinal_sound_speed_km_per_s": 4.4, "transverse_sound_speed_km_per_s": 2.36, "mean_sound_speed_km_per_s": 2.64, "debye_temperature_K": 279, "minimum_lattice_thermal_conductivity_W_per_m_K": 0.64}, "ground_state": {"method": "r²SCAN", "program": "dft", "energy_above_hull_meV_per_atom": 4, "magnetic_order": "none"}, "notes_on_the_results": {"notes": ["The remaining notes are on the crystal's structure and ground state.", "In r²SCAN, a gap as narrow as this crystal's is often half the real one, or less."]}, "run_times": {"this_property": ["r²SCAN relaxation in a fixed cell for the elastic constants, 5 runs (20 atoms, 765 k-points): from 76 s (4 steps) to 3.0 min (5 steps) on 16 vCPUs, summing to 11 min.", "r²SCAN relaxation in a fixed cell for the elastic constants (20 atoms, 765 k-points, 5 steps): 8 s on one H100 GPU.", "Together these used 2.8 vCPU-hours and 8 s of an H100."]}}